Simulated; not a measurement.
{"formula": "CaFe2Si2", "space_group": "I4/mmm", "property": "optical response and colour of a metal", "method": {"name": "r²SCAN", "program": "dft", "known_error": "In our tests on 21 metals, its reflectance near 633 nm missed the measured one by 4 percentage points in the median, but by 19 to 28 in copper, TiN and AuAl₂, and in an earlier test by 38 in VN."}, "notes": ["The spectrum is that of independent particles, without local fields or spin–orbit coupling. The free electrons' damping isn't calculated, but taken as 0.1 eV. The transitions between bands are smeared by 0.1 eV, and their lifetimes, which would smooth peaks and dips, are left out.", "A reflectance is a flat surface's at normal incidence, and the colour is that of its mirror reflection in daylight. They and ε are means over polarisations. The film is free-standing and has that mean ε, and the sunlight is AM1.5G. The sphere is far smaller than the wavelength, and a value for a range is a mean over photon energy.", "These are the figures of the magnetic order that is given, and can change much with that order. The plasma energy and colour can be far off if the moments are false. Its magnetic order, with its orbitals, has less symmetry than the structure, and so adds to any difference between polarisations. Domains, or warmth, would average that part out.", "The lowest plasmon is taken as the first energy at which ε₁ rises through zero with an ε₂ under 2, or under 5 if that zero is sharp. The strongest peak of energy loss can lie far higher. Over 8 eV ε₁ often grazes zero, so the plasmon can be many eV wide, and another zero could have counted. Its energy hasn't been tested against measurement.", "The remaining notes are on the crystal's structure and ground state.", "r²SCAN puts the magnetic metals Cr, Fe and Co too low in energy beside many of their compounds, so one that has been made can seem unstable, most of all where that element is among its competing phases.", "r²SCAN can give a metal moments that are too large, or that the real one lacks, and can choose the wrong order."], "caution": "The crystal's structure or ground state is in some doubt; see the notes after the results.", "values": {"unscreened_plasma_energy_of_free_electrons_eV": 2.12, "polarisation_of_plasmon_and_onset": "across c", "lowest_plasmon_eV": 16.81, "interband_onset_eV": null, "reflectance_percent": {"450 nm": 45, "550 nm": 50, "633 nm": 50, "650 nm": 51}, "permittivity_at_633_nm": {"ε1": 2.3, "ε2": 18}, "interband_ε2": {"0.5 eV": 38, "0.75 eV": 38, "1 eV": 28, "1.25 eV": 25, "1.5 eV": 24, "2 eV": 18, "3 eV": 13, "5 eV": 7.2}, "colour_CIELAB": {"L*": 76, "a*": -1, "b*": 4, "C*": 5}, "sunlight_absorbed_by_an_opaque_piece_percent": 48, "daylight_through_a_10_nm_film_percent": 27, "width_of_hyperbolic_range_eV": null, "absorption_of_a_small_sphere_in_water_um2_per_um3": {"400 to 700 nm": 16, "700 to 1350 nm": 5.2}, "mean_interband_ε2_from_800_to_2500_nm": 30}, "structure": {"cell": {"a": 3.896, "c": 10.415}, "sites": [["Ca", "2a", 0, 0, 0], ["Fe", "4d", 0, 0.5, 0.25], ["Si", "4e", 0, 0, 0.3796]], "relaxed_in": "r²SCAN", "starting_structure": "a calculated one from the Materials Project"}, "ground_state": {"method": "r²SCAN", "program": "dft", "energy_above_hull_meV_per_atom": 33, "magnetic_order": "antiferromagnetic"}, "notes_on_the_results": {"notes": ["The free electrons' plasma energy is 2.12 eV (2.3 across c and 1.8 along c). The plasmon is given for light polarised across c, where the crystal conducts best. That polarisation's ε₁ first rises through zero at 0.31 eV, but with an ε₂ of 56 that is too damped to count as a plasmon. The lowest zero that is sharp, or has little loss, is the plasmon at 16.81 eV.", "For light polarised across c, the ε₂ of the transitions between bands is already over 1 at 0.3 eV, the lowest energy that is looked at, so no onset is given. A clear window, in which it stays under 1 just above the plasmon, is looked for only where the plasmon lies under 5 eV.", "At 633 nm, by axis, ε is 1.6 + 18i across c and 3.6 + 19i along c. Depending on the polarisation, the reflectance runs from 47 to 55%, a contrast of 9 points by the unrounded values.", "The absorption of a small sphere of it in water has no strong, clear peak between 0.5 and 5 eV, but rises to 58 μm² per μm³ by 5 eV. The sphere's plasmon needs ε₁ near −3.5 and a small ε₂.", "From 3.82 eV to 7.25 eV, ε₁ is negative for one polarisation and positive for another, and that is the widest of several such stretches. But to count as hyperbolic it has to be larger in size than ε₂ in both, and no such range is 0.05 eV wide. Within that stretch it comes nearest at 6.32 eV, where ε is 0.68 + 6.1i across c and −2.1 + 7.6i along c.", "The order of its spins splits polarisations that the structure makes alike, so its contrast between polarisations and any hyperbolic range may owe something to that order, and aren't given as values.", "The remaining notes are on the crystal's structure and ground state.", "In its magnetic order, a distortion strains the crystal by up to 1.4% and shifts atoms by up to 0.08 Å, which is averaged out in the structure that is given."]}, "run_times": {"this_property": ["r²SCAN single point with independent-particle optics (10 atoms, 1,152 k-points, 78 empty bands, spin-polarised): 36 min on 16 vCPUs (Intel Xeon)."]}}